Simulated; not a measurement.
{"material": "Li on CdSe(0001)", "family": "semiconductors under one contact", "design": {"semiconductor": "CdSe", "face": "(0001)", "contact": "Li"}, "name": "Li on CdSe(0001)", "semiconductor": "CdSe", "semiconductor_face": "(0001)", "contact": "Li", "contact_structure": "bcc", "contact_space_group": "Im-3m", "spin": "none, so any magnetic order is left out", "terminating_element": null, "segregated_element": null, "method": "Periodic cells of alternating semiconductor and contact, each with two interfaces and its own orientation of the contact, which takes the strain. The learned potential PET-MAD chose each cell's endings and arrangement. Our DFT code then relaxed all but the semiconductor's middle in r²SCAN (PAW, 480 eV). A barrier joins r²SCAN's Fermi level to the bulk's HSE06 band edges through the electrostatic potential in that middle, with spin–orbit coupling in the valence edge. It is the named face's, and the interface energy is the mean of that face's and the opposite one's. The interface energy is against the bulk semiconductor and the strained contact, whose strain energy is the learned potential's, at the chemical potentials given, which are in the middle of any range that is left free, and against the pure element for any added atoms. That with no reservoir has each cell at the potentials that favour it least, of those that the two crystals allow. A relaxation has settled once its forces are under 0.12 eV/Å and the next step promises under 0.03 eV, or once they are under 0.35 eV/Å and two steps have gained under 0.03 eV.", "check_against_measurements": {"summary": "The calculated electron barriers were compared with 84 published values, for cleanly laid metals and a few silicides on 16 semiconductors, and their difference between two semiconductors under one contact was 0.42 eV off (root mean square), or 0.38 eV without two partly finished cases. Diamond, SiC, GaN and ZnO were then set aside, as their barriers had been 0.6 to 1.2 eV off in separate checks of changing the contact, and on the other eleven it was 0.30 eV off, against 0.58 eV for predicting none, with barriers that were 0.16 eV too low on average, and nearly 0.4 eV on ZnS, ZnTe and CdTe. The difference between two contacts on one III–V crystal was worse than predicting none, and so was that between two nitrides or other such compounds on Si or Ge. On Ge, counting a later comparison, six of the seven contacts that were calculated under 0.35 eV measure 0.49 to 0.60. The ordered alloys, InAs, GaSb, AlSb, AlP, BP, BAs, BeTe, CdSe, the polar faces of CdS, compound contacts on any of these but Si and Ge, hole barriers, interface energies and the effect of changing the face are unchecked.", "properties": {"electron barrier": {"bar": "missed, with an error in a change of 0.42 eV, against a bar of 0.40 and 1.50 for predicting no change, once two partly finished cases are counted", "least_change_taken_as_resolved": "0.45 eV"}}, "failed": {"a barrier's change between two contacts on one III–V crystal": "an error in a change of 0.22 eV, against a bar of 0.40 and 0.17 for predicting no change", "a barrier's change between two nitrides or other such compounds on Si or Ge": "an error in a change of 0.36 eV, against a bar of 0.40 and 0.26 for predicting no change"}}, "notes": ["on this polar face the barrier is rough, as the potential's slope in the semiconductor's middle is followed in a straight line to the face", "every interface is clean and at 0 K; the search lets the outer 3 to 4 Å of each crystal mix, which for a reactive metal can take up most or all of the contact, as that may be only 11 Å thick", "the search is short and can miss the lowest arrangement, and the barriers have no image lowering or band bending", "the k-mesh is shifted to leave out the zone's centre, so states at a band's very edge aren't sampled; a negative barrier means that the Fermi level lies in the band, and its size is rough", "VASP supplied the band edges' small steps from the k-mesh to the true extrema, and the spin–orbit shift", "the search could add or remove outer atoms, so the element that meets the contact needn't be the one that usually ends this face"], "caution": "Some of these results are doubtful; see the notes after them.", "electron_barrier_eV": -1.22, "hole_barrier_eV": 2.64, "hse06_band_gap_eV": 1.41, "interface_energy_J_per_m2": -3.94, "interface_energy_with_no_reservoir_J_per_m2": -3.19, "values_are": "means over the cells", "cells_without_a_result": 0, "barrier_standard_error_eV": 0.14, "barrier_standard_error_is": "from the 0.14 eV by which such a contact's cells usually scatter", "chemical_potentials_against_the_elements_eV": {"Cd": -0.76, "Se": -0.76, "Li": 0.0}, "cells": [{"contact_face": "(110)", "contact_strains_percent": [0.5, -4.8], "area_angstrom2": 65.4, "formula": "Cd28Li45Se36", "electron_barrier_eV": -1.22, "hole_barrier_eV": 2.64, "interface_energy_J_per_m2": -3.94, "rough_electron_barrier_at_the_opposite_face_eV": -0.3, "depth_of_the_deepest_atom_whose_bonding_differs_from_the_bulks_angstrom": 8.0, "k_mesh": [4, 4, 1], "largest_force_eV_per_angstrom": 0.091, "relaxation_settled": true, "thickest_mixed_layer_angstrom": 7.7, "contact_atoms": 45, "contact_atoms_over_3.6_angstrom_from_the_semiconductors": 2, "structure_from_the_learned_potential": {"lattice_angstrom": [[0.0, 7.528, 0.0], [-8.692, 0.0, 0.0], [-0.263, 2.226, 39.982]], "species": ["Cd", "Cd", "Cd", "Li", "Li", "Li", "Li", "Li", "Se", "Se", "Li", "Li", "Li", "Li", "Li", "Li", "Se", "Se", "Se", "Se", "Li", "Cd", "Li", "Li", "Li", "Li", "Se", "Se", "Se", "Se", "Cd", "Cd", "Cd", "Cd", "Se", "Se", "Se", "Se", "Cd", "Cd", "Cd", "Cd", "Se", "Se", "Se", "Se", "Cd", "Cd", "Cd", "Cd", "Se", "Se", "Se", "Se", "Cd", "Cd", "Cd", "Cd", "Se", "Se", "Se", "Se", "Cd", "Cd", "Cd", "Cd", "Se", "Se", "Se", "Se", "Cd", "Cd", "Cd", "Cd", "Li", "Li", "Li", "Li", "Se", "Se", "Se", "Li", "Li", "Li", "Li", "Se", "Li", "Li", "Li", "Li", "Li", "Se", "Se", "Li", "Li", "Li", "Li", "Li", "Li", "Li", "Li", "Li", "Li", "Li", "Li", "Li", "Li", "Li", "Li"], "cartesian_positions_angstrom": [[-4.809, 1.259, -18.322], [-6.035, 6.103, -18.57], [-6.592, 3.488, -17.588], [-3.817, 4.115, -17.996], [-7.438, 0.773, -17.389], [-1.926, 2.036, -17.525], [-0.249, 5.384, -17.359], [-2.995, 6.676, -16.852], [-2.272, 4.215, -16.14], [-0.779, 0.24, -16.074], [-4.384, 2.612, -15.608], [-0.236, 2.785, -15.438], [-1.004, 5.671, -14.392], [-7.489, 0.637, -14.192], [-4.42, 5.115, -13.706], [-2.144, 1.102, -13.749], [-4.321, 2.544, -13.113], [-6.752, 6.171, -12.839], [-0.069, 2.496, -12.974], [-2.48, 6.298, -12.507], [-6.559, 3.489, -12.218], [-4.8, 0.24, -11.931], [-2.149, 3.609, -12.052], [-0.243, 0.269, -11.77], [-8.281, 5.258, -10.779], [-4.037, 5.192, -10.507], [-6.455, 3.802, -9.515], [-2.118, 3.788, -9.424], [-4.364, 7.536, -9.29], [0.039, 7.502, -9.328], [-6.517, 6.256, -8.347], [-8.599, 2.505, -8.399], [-2.093, 6.285, -8.363], [-4.285, 2.559, -8.377], [-6.519, 6.273, -5.757], [-8.692, 2.509, -5.757], [-2.173, 6.273, -5.757], [-4.346, 2.509, -5.757], [-4.346, 0.0, -4.877], [-6.519, 3.764, -4.877], [0.0, 0.0, -4.877], [-2.173, 3.764, -4.877], [-4.346, 0.0, -2.212], [-6.519, 3.764, -2.212], [0.0, 0.0, -2.212], [-2.173, 3.764, -2.212], [-6.519, 6.273, -1.332], [-8.692, 2.509, -1.332], [-2.173, 6.273, -1.332], [-4.346, 2.509, -1.332], [-6.519, 6.273, 1.332], [-8.692, 2.509, 1.332], [-2.173, 6.273, 1.332], [-4.346, 2.509, 1.332], [-4.346, 0.0, 2.212], [-6.519, 3.764, 2.212], [0.0, 0.0, 2.212], [-2.173, 3.764, 2.212], [-4.346, 0.0, 4.877], [-6.519, 3.764, 4.877], [0.0, 0.0, 4.877], [-2.173, 3.764, 4.877], [-6.519, 6.273, 5.757], [-8.692, 2.509, 5.757], [-2.173, 6.273, 5.757], [-4.346, 2.509, 5.757], [-6.696, 6.381, 8.515], [-8.673, 2.32, 8.451], [-1.992, 6.377, 8.488], [-4.362, 2.468, 8.508], [-6.577, 3.822, 8.984], [-2.123, 3.797, 8.178], [-4.344, 7.37, 9.078], [-8.726, 0.052, 10.369], [-0.244, 2.979, 10.834], [-6.395, 6.172, 11.097], [-2.385, 5.858, 10.974], [-4.38, 2.393, 11.229], [-6.623, 3.665, 11.9], [-4.267, 7.399, 11.893], [-2.235, 3.674, 12.256], [-1.952, 0.964, 12.43], [-7.613, 1.22, 12.776], [-4.445, 4.976, 12.838], [-8.68, 4.78, 12.948], [-0.742, 8.018, 14.658], [-4.445, 7.969, 14.637], [-6.269, 3.483, 14.546], [-2.126, 5.756, 14.68], [-7.152, 6.618, 14.992], [-1.712, 2.82, 14.654], [-4.743, 5.428, 15.282], [-8.6, 4.448, 15.489], [-3.682, 6.104, 17.423], [-4.328, 3.272, 16.748], [-5.598, 8.328, 17.5], [-6.672, 4.941, 17.196], [-8.013, 1.976, 16.315], [-0.473, 6.646, 16.875], [-0.998, 4.057, 17.806], [-2.255, 1.284, 17.606], [-5.564, 5.972, 19.754], [-6.638, 2.888, 19.388], [-7.938, 7.753, 19.214], [-8.371, 5.083, 20.193], [-0.975, 2.229, 20.324], [-2.05, 6.611, 19.687], [-3.359, 3.974, 19.539], [-4.043, 8.793, 19.938]]}, "structure_relaxed_in_r2scan": {"lattice_angstrom": [[0.0, 7.528, 0.0], [-8.692, 0.0, 0.0], [-0.183, 2.13, 39.957]], "species": ["Cd", "Cd", "Cd", "Li", "Li", "Li", "Li", "Li", "Se", "Se", "Li", "Li", "Li", "Li", "Li", "Li", "Se", "Se", "Se", "Se", "Li", "Cd", "Li", "Li", "Li", "Li", "Se", "Se", "Se", "Se", "Cd", "Cd", "Cd", "Cd", "Se", "Se", "Se", "Se", "Cd", "Cd", "Cd", "Cd", "Se", "Se", "Se", "Se", "Cd", "Cd", "Cd", "Cd", "Se", "Se", "Se", "Se", "Cd", "Cd", "Cd", "Cd", "Se", "Se", "Se", "Se", "Cd", "Cd", "Cd", "Cd", "Se", "Se", "Se", "Se", "Cd", "Cd", "Cd", "Cd", "Li", "Li", "Li", "Li", "Se", "Se", "Se", "Li", "Li", "Li", "Li", "Se", "Li", "Li", "Li", "Li", "Li", "Se", "Se", "Li", "Li", "Li", "Li", "Li", "Li", "Li", "Li", "Li", "Li", "Li", "Li", "Li", "Li", "Li", "Li"], "cartesian_positions_angstrom": [[-4.882, 1.281, -18.243], [-5.958, 6.117, -18.381], [-6.673, 3.479, -17.525], [-3.826, 4.111, -17.999], [-7.589, 0.809, -17.47], [-1.912, 2.088, -17.52], [-0.318, 5.338, -17.358], [-2.999, 6.681, -16.974], [-2.367, 4.232, -16.028], [-0.845, 0.251, -16.017], [-4.42, 2.594, -15.594], [-0.214, 2.828, -15.439], [-1.08, 5.737, -14.469], [-7.5, 0.591, -14.296], [-4.199, 5.109, -13.935], [-2.08, 1.121, -13.807], [-4.248, 2.568, -13.055], [-6.684, 6.179, -12.824], [-0.01, 2.498, -12.942], [-2.401, 6.294, -12.45], [-6.5, 3.508, -12.344], [-4.745, 0.241, -11.968], [-2.089, 3.585, -12.079], [-0.19, 0.306, -11.768], [-8.278, 5.222, -10.932], [-4.046, 5.149, -10.66], [-6.476, 3.788, -9.504], [-2.145, 3.77, -9.407], [-4.365, 7.511, -9.28], [0.036, 7.482, -9.315], [-6.518, 6.237, -8.368], [-8.619, 2.495, -8.431], [-2.113, 6.275, -8.391], [-4.315, 2.539, -8.406], [-6.519, 6.273, -5.757], [-8.692, 2.509, -5.757], [-2.173, 6.273, -5.757], [-4.346, 2.509, -5.757], [-4.346, 0.0, -4.877], [-6.519, 3.764, -4.877], [0.0, 0.0, -4.877], [-2.173, 3.764, -4.877], [-4.346, 0.0, -2.212], [-6.519, 3.764, -2.212], [0.0, 0.0, -2.212], [-2.173, 3.764, -2.212], [-6.519, 6.273, -1.332], [-8.692, 2.509, -1.332], [-2.173, 6.273, -1.332], [-4.346, 2.509, -1.332], [-6.519, 6.273, 1.332], [-8.692, 2.509, 1.332], [-2.173, 6.273, 1.332], [-4.346, 2.509, 1.332], [-4.346, 0.0, 2.212], [-6.519, 3.764, 2.212], [0.0, 0.0, 2.212], [-2.173, 3.764, 2.212], [-4.346, 0.0, 4.877], [-6.519, 3.764, 4.877], [0.0, 0.0, 4.877], [-2.173, 3.764, 4.877], [-6.519, 6.273, 5.757], [-8.692, 2.509, 5.757], [-2.173, 6.273, 5.757], [-4.346, 2.509, 5.757], [-6.686, 6.377, 8.52], [-8.646, 2.294, 8.478], [-1.943, 6.417, 8.515], [-4.35, 2.491, 8.516], [-6.571, 3.817, 9.014], [-2.087, 3.819, 8.05], [-4.322, 7.392, 9.062], [-8.718, 0.089, 10.388], [-0.251, 3.01, 10.842], [-6.365, 6.19, 11.15], [-2.405, 5.81, 10.936], [-4.409, 2.374, 11.255], [-6.624, 3.702, 11.918], [-4.2, 7.373, 11.881], [-2.237, 3.673, 12.254], [-1.958, 0.978, 12.477], [-7.615, 1.284, 12.949], [-4.406, 4.979, 12.883], [-8.698, 4.838, 12.96], [-0.914, 8.076, 14.785], [-4.535, 7.975, 14.481], [-6.278, 3.528, 14.523], [-2.181, 5.832, 14.908], [-7.167, 6.706, 14.987], [-1.785, 2.9, 14.683], [-4.766, 5.461, 15.314], [-8.583, 4.492, 15.463], [-3.751, 6.036, 17.481], [-4.352, 3.256, 16.738], [-5.6, 8.257, 17.308], [-6.682, 4.938, 17.217], [-7.987, 1.989, 16.263], [-0.38, 6.648, 16.943], [-1.033, 4.047, 17.731], [-2.217, 1.176, 17.25], [-5.565, 5.863, 19.823], [-6.619, 2.906, 19.428], [-7.762, 7.741, 19.28], [-8.427, 5.051, 20.233], [-1.004, 2.17, 20.224], [-2.015, 6.647, 19.615], [-3.376, 3.934, 19.548], [-4.104, 8.703, 19.78]]}}], "notes_on_the_results": {"notes": ["in cell 1 the two interfaces together are rich in the semiconductor's anions, as the search could choose among a face's endings and add atoms; a real contact with fewer to draw on could have another barrier", "at electron barriers under 0.16 eV the Fermi level is inside r²SCAN's own conduction band, whose electrons may hold the barrier up", "in its cell the two crystals have mixed, so the interface isn't abrupt: the barrier there is that of the mixed layer found, and not of the contact's own crystal and face, and the interface energy includes the heat of that reaction, as far as this thin cell and short search let it go", "the search could add or remove atoms at the chemical potentials given, as if from a reservoir, and the interface energy includes what that gained; had the two crystals been their only source, with pure elements left over, the same cells would give −3.19 J/m², or less if those elements reacted in turn", "the calculated gap is 0.2 to 0.4 eV narrower than the measured one"]}, "run_times": ["structure search with the learned potential PET-MAD, 3 runs (109 to 163 atoms): 530 to 1,097 s each on 16 vCPUs (AMD EPYC).", "r²SCAN relaxation in our DFT code (109 atoms): 198 s on 16 vCPUs (Intel Xeon).", "r²SCAN single point in our DFT code (109 atoms): 634 s on 16 vCPUs (AMD EPYC)."]}